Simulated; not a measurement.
{"formula": "K2B6H6", "space_group": "Fm-3m", "property": "refractive index and optical absorption", "method": {"name": "r²SCAN by independent particles, moved to HSE06's gap, without excitons, local fields, phonons or spin–orbit coupling", "program": "dft", "known_error": "In our tests on 54 crystals with direct gaps over 1.2 eV, it missed the refractive index measured below the gap by 3% on average, while Abbe numbers were about a quarter too high, and absorption near the edge was often only half the measured."}, "notes": ["The onsets share the error of HSE06's gap. In our tests on 19 crystals other than halides to which it gave over 6 eV, HSE06 missed the measured gap, mostly an edge of absorption, by 0.65 eV on average, and was usually too narrow.", "The remaining notes are on the crystal's structure and ground state.", "The gap in r²SCAN is typically 20 to 30% too narrow, by our tests."], "values": {"refractive_index_at_long_wavelengths": 1.76, "electronic_permittivity": 3.09, "refractive_index_at_589_nm": 1.79, "abbe_number": 32, "onset_of_direct_absorption_at_1_per_μm_eV": 6.02, "onset_above_band_gap_eV": 0.0, "onset_of_direct_absorption_at_10_per_μm_eV": 6.07, "direct_absorption_at_589_nm_per_μm": 0, "efficiency_of_an_ideal_solar_cell_0.5_μm_thick_by_direct_absorption_percent": 0.0}, "structure": {"cell": {"a": 8.782}, "sites": [["K", "8c", 0.25, 0.25, 0.25], ["B", "24e", 0.1387, 0, 0], ["H", "24e", 0.2755, 0, 0]], "relaxed_in": "r²SCAN", "starting_structure": "a measured one from the Crystallography Open Database"}, "ground_state": {"method": "r²SCAN", "program": "dft", "energy_above_hull_meV_per_atom": 33, "magnetic_order": "none"}, "notes_on_the_results": {"notes": ["Every transition is moved up by 0.70 eV, which makes the least direct gap 6.02 eV, as in HSE06. That is also its band gap.", "The transition across r²SCAN's least direct gap, at X, is allowed: its Kane energy 2|p|²/m is 3.38 eV, as a mean over polarisations. That is summed over the 2 transitions within about 0.03 eV of the lowest.", "Up to 13 eV, the mean ε₂, smoothed, has 5 peaks, of which the lowest in energy and the most prominent are 6.7 at 6.5 eV, 4.3 at 7.7 eV, 3.5 at 9.4 eV and 5.8 at 10.9 eV."]}, "run_times": {"this_property": ["HSE06 single point with band energies (14 atoms, 3×3×3 k-mesh, bands at 5 k-points): 9 s on 16 vCPUs (AMD EPYC).", "r²SCAN single point with independent-particle optics, 2 runs (14 atoms, 5×5×5 k-mesh): 4 s (1 k-point for the optics, 26 empty bands) and 18 s (39 empty bands) on 4 vCPUs (AMD EPYC).", "Together these used 3.9 vCPU-minutes."]}}